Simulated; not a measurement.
{"formula": "Sc4Rh2PdGa", "space_group": "R-3m", "property": "plasma frequency and Fermi velocity", "method": {"name": "r²SCAN", "program": "The DFT code and BoltzTraP2 26.3.1", "known_error": "In our tests on 28 metals, its plasma frequencies missed the measured ones by 13% in the median and were mostly too high, most of all in the magnets Fe and FeSn, at 1.7 and 2.6 times the measured."}, "notes": ["BoltzTraP2 interpolated the bands from 1030 irreducible k-points. The sums over the Fermi surface are at 300 K, without spin–orbit coupling. The plasma frequency is Drude's, unscreened. All electrons are taken to have one mean free path λ, which isn't calculated. Correlations that make electrons heavier are left out."], "values": {"plasma_frequency_eV": 4.82, "rms_fermi_velocity_1e5_m_per_s": 5.66, "resistivity_times_mean_free_path_1e-16_ohm_m2": 12.6, "lowest_plasma_frequency_eV": 4.6, "highest_plasma_frequency_eV": 4.93, "resistivity_times_mean_free_path_along_best_axis_1e-16_ohm_m2": 12.1, "resistivity_times_mean_free_path_along_worst_axis_1e-16_ohm_m2": 13.8}, "structure": {"cell": {"a": 4.612, "c": 22.746}, "sites": [["Sc", "6c", 0, 0, 0.1234], ["Sc", "6c", 0, 0, 0.3739], ["Rh", "6c", 0, 0, 0.25], ["Pd", "3a", 0, 0, 0], ["Ga", "3b", 0, 0, 0.5]], "relaxed_in": "r²SCAN", "starting_structure": "a calculated one from the Alexandria database"}, "ground_state": {"method": "r²SCAN", "program": "dft", "energy_above_hull_meV_per_atom": 41, "magnetic_order": "none"}, "notes_on_the_results": {"notes": ["The plasma frequency is 4.93 eV in the ab plane and 4.60 along c, with a root mean square of 4.82. On their own k-mesh, these sums have 0.49 states per eV and atom at the Fermi level.", "The resistivity times λ is 12.1 × 10⁻¹⁶ Ω m² in the ab plane and 13.8 along c, with a harmonic mean of 12.6."]}, "run_times": {"this_property": ["r²SCAN single point with band energies, 2 runs (8 atoms, 392 k-points): 14 s (bands at 58 k-points) and 16 s (bands at 144 k-points) on 4 vCPUs (AMD EPYC).", "r²SCAN single point with band energies, 5 runs (8 atoms, 392 k-points): from 8 s (bands at 320 k-points) to 21 s (bands at 1,030 k-points) on 16 vCPUs (AMD EPYC), summing to 73 s.", "BoltzTraP2, band interpolation and Boltzmann transport, 4 runs (8 atoms, 5 bands): from 5 s (58 irreducible k-points) to 13 s (1,030 irreducible k-points) on 4 vCPUs (AMD EPYC), summing to 30 s.", "Together these used 23 vCPU-minutes."]}}